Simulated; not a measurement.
{"formula": "Cs2CaCdAs2", "space_group": "P-4m2", "property": "refractive index and optical absorption", "method": {"name": "r²SCAN+rVV10 by independent particles, moved to HSE06's gap, without excitons, local fields, phonons or spin–orbit coupling", "program": "dft", "known_error": "In our tests on 54 crystals with direct gaps over 1.2 eV, it missed the refractive index measured below the gap by 3% on average, while Abbe numbers were about a quarter too high, and absorption near the edge was often only half the measured."}, "notes": ["The onsets share the error of HSE06's gap. In our tests on 150 semiconductors to which it gave 1 to 4 eV, HSE06 missed the measured gap by 0.3 eV on average, and was up to about 1 eV too narrow in ionic ones.", "The remaining notes are on the crystal's structure and ground state.", "The gap in r²SCAN+rVV10 is typically 20 to 30% too narrow, by our tests."], "caution": "Some of these results are doubtful; see the notes after them.", "values": {"refractive_index_at_long_wavelengths": 2.69, "electronic_permittivity": 7.26, "refractive_index_at_589_nm": 3.17, "refractive_index_at_589_nm_by_polarisation": {"across c": 3.2, "along c": 3.12}, "birefringence_at_long_wavelengths": 0.09, "birefringence_at_589_nm": 0.075, "abbe_number": null, "onset_of_direct_absorption_at_1_per_μm_eV": 1.58, "onset_above_band_gap_eV": 0.14, "onset_of_direct_absorption_at_10_per_μm_eV": 2.47, "direct_absorption_at_589_nm_per_μm": 4.7, "efficiency_of_an_ideal_solar_cell_0.5_μm_thick_by_direct_absorption_percent": 26.8}, "structure": {"cell": {"a": 4.827, "c": 8.479}, "sites": [["Cs", "2g", 0, 0.5, 0.3628], ["Ca", "1a", 0, 0, 0], ["Cd", "1b", 0.5, 0.5, 0], ["As", "2g", 0, 0.5, 0.815]], "relaxed_in": "r²SCAN+rVV10", "starting_structure": "a calculated one from the Open Quantum Materials Database"}, "ground_state": {"method": "r²SCAN+rVV10", "program": "dft", "energy_above_hull_meV_per_atom": 0, "magnetic_order": "none"}, "notes_on_the_results": {"notes": ["Every transition is moved up by 0.29 eV, which makes the least direct gap 1.55 eV, as in HSE06. The band gap in HSE06 is 1.45 eV, and without phonons nothing is absorbed between the two.", "The transition across r²SCAN+rVV10's least direct gap, at Γ, is allowed: its Kane energy 2|p|²/m is 3.52 eV, as a mean over polarisations (5.3 across c and 0.00 along c). That is summed over the 2 transitions within about 0.03 eV of the lowest.", "Some polarisation reaches 1 per μm at 1.57 eV, and at 1.87 eV all of them do, a spread of 0.31 eV. By axis, it is first reached at 1.57 eV across c and 1.87 eV along c.", "Up to 9 eV, the mean ε₂, smoothed by 0.1 eV, has a peak of 13 at 4.0 eV.", "Light of 589 nm lies above the direct gap, so the index there is the real part of a complex one, which we haven't tested and which can change fast with the wavelength. The mean index rises by 0.4900 from 656 to 486 nm, for an Abbe number of 4.4, which doesn't count, since the crystal absorbs at or near those wavelengths.", "Sunlight (AM1.5G) offers 31.0 mA/cm² above the band gap of 1.45 eV, of which a film 500 nm thick on a mirror, with no reflection at its front, absorbs 25.4 by direct transitions. With only the radiative loss of a perfect absorber with that gap, a film's efficiency would be 26.8%.", "Spin–orbit coupling, which is left out, narrows the band gap by 0.09 eV, and may move the onsets by as much."]}, "run_times": {"this_property": ["HSE06 single point with band energies (6 atoms, 72 k-points, bands at 2 k-points): 21 s on 16 vCPUs (Intel Xeon).", "r²SCAN+rVV10 single point with independent-particle optics (6 atoms, 96 k-points, 48-point k-mesh for the optics, 79 bands, k·p interpolation between the k-points): 39 s on 4 vCPUs (Intel Xeon).", "r²SCAN+rVV10 single point with independent-particle optics (6 atoms, 96 k-points, 1 k-point for the optics, 16 empty bands): 16 s on 4 vCPUs (AMD EPYC).", "Together these used 9.3 vCPU-minutes."]}}